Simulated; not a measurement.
{"formula": "C2H8Br3CuNO", "space_group": "P-1", "property": "band gap and magnetic moments under pressure", "method": {"name": "r²SCAN+rVV10, from cells of slightly less and more volume with the shape and atoms relaxed, at 0 K", "program": "dft", "known_error": "In our tests of r²SCAN on nine mostly stiff crystals without moments, the gap's dE/d ln V was on average 1.0 eV from the measured one and its dE/dP 7 meV per GPa, though a soft crystal's error per GPa can be many times that, and those tests say nothing of a magnet's slopes."}, "notes": ["Its molecules, chains or layers are only weakly bound to one another, so the modulus, and any slope per GPa, is rough.", "The remaining notes are on the crystal's structure and ground state.", "r²SCAN binds monovalent Cu in halides too weakly against divalent Cu and the metal, by 0.3 to 0.5 eV for each Cu atom in our tests against measurement. So it makes the real CuCl, CuBr and CuI unstable, and halides with less Cu too stable.", "Without a U, the gap in r²SCAN+rVV10 of a compound with moments on an open d shell can be several times too narrow.", "r²SCAN+rVV10 can choose the wrong magnetic order, or give one to a crystal that really has none."], "caution": "Some of these results are doubtful; see the notes after them.", "structure": {"cell": {"a": 6.387, "b": 8.044, "c": 8.728, "alpha": 67.7, "beta": 79.31, "gamma": 78.27}, "sites": [["N", "2i", 0.2257, 0.2517, 0.4934], ["H", "2i", 0.0557, 0.3572, 0.2072], ["H", "2i", 0.1072, 0.3211, 0.5538], ["H", "2i", 0.1337, 0.3703, 0.7833], ["H", "2i", 0.1648, 0.1483, 0.4828], ["H", "2i", 0.2086, 0.5367, 0.0912], ["H", "2i", 0.3487, 0.1929, 0.5674], ["H", "2i", 0.3808, 0.4761, 0.3472], ["H", "2i", 0.4383, 0.2926, 0.2724], ["Cu", "2i", 0.239, 0.9283, 0.1096], ["C", "2i", 0.1361, 0.4609, 0.216], ["C", "2i", 0.3117, 0.3739, 0.3271], ["O", "2i", 0.0144, 0.4202, 0.7158], ["Br", "2i", 0.1282, 0.9114, 0.8604], ["Br", "2i", 0.2789, 0.874, 0.3949], ["Br", "2i", 0.4185, 0.2493, 0.9419]], "relaxed_in": "r²SCAN+rVV10", "starting_structure": "a calculated one from the Materials Project"}, "values": {"gap_slope_with_pressure_meV_per_GPa": -23.1, "gap_slope_with_log_volume_eV": 0.38, "least_direct_gap_slope_with_log_volume_eV": 0.33, "log_moment_slope_with_log_volume": 0.04, "hydrostatic_bulk_modulus_GPa": 16.3}, "ground_state": {"method": "r²SCAN+rVV10", "program": "dft", "energy_above_hull_meV_per_atom": 91, "band_gap_eV": 0.94, "magnetic_order": "antiferromagnetic"}, "notes_on_the_results": {"notes": ["With 2% less and more volume (steps of 0.02 in ln V), and the shape and atoms relaxed, in the same magnetic order, the pressure changes by +0.35 and −0.30 GPa, which is a bulk modulus of 16.3 GPa. Each 1% of volume changes a by 0.19%, b by 0.45% and c by 0.37%, and the angles too.", "The r²SCAN+rVV10 gap changes by −8 meV when squeezed and by +7 meV when stretched, so dE/d ln V is 0.38 eV and dE/dP is −23.1 meV per GPa.", "The least direct gap changes by −7 meV when squeezed and by +6 meV when stretched, so its dE/d ln V is 0.33 eV and its dE/dP is −20.1 meV per GPa.", "The integral of the spin density's size, which is 0.06 μB per atom, changes by −0.07% when squeezed and by +0.07% when stretched, so d ln m/d ln V is 0.04.", "A slope of under 1 eV in the volume is within the method's error, so even its sign is unsure."]}, "run_times": {"this_property": ["r²SCAN+rVV10 relaxation in a fixed cell, 11 runs (64 atoms, 48 k-points, spin-polarised): from 50 s (1 step) to 3.2 min (9 steps) on 16 vCPUs (AMD EPYC), summing to 23 min.", "r²SCAN+rVV10 single point with band energies, 3 runs (64 atoms, 48 k-points, bands at 65 k-points, spin-polarised): 90 s to 2.0 min each on 16 vCPUs (AMD EPYC), summing to 5.0 min.", "Together these used 7.5 vCPU-hours."]}}